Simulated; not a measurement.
{"formula": "LiLuCu2As2", "space_group": "P-3m1", "property": "electric field gradients and quadrupole couplings", "method": {"name": "r²SCAN", "program": "dft", "known_error": "In our tests on 74 crystals, 83 quadrupole couplings of various elements lay typically 10% from the measured ones, and within 25% four times in five, though small ones can be far off."}, "notes": ["The gradients are for atoms at rest. Vzz is the tensor's principal value of largest size. A coupling is the size of eQVzz/h, for the isotope's tabulated quadrupole moment Q (Stone, IAEA, INDC(NDS)-0833, 2021).", "Spin–orbit coupling is left out, which can move the gradients at and beside Lu. In our tests it moved some heavy elements' by next to nothing, and Bi's in Bi₂Se₃ by over half."], "caution": "Some of these results are doubtful; see the notes after them.", "structure": {"cell": {"a": 4.077, "c": 6.641}, "sites": [["Li", "1a", 0, 0, 0], ["Lu", "1b", 0, 0, 0.5], ["Cu", "2d", "1/3", "2/3", 0.1709], ["As", "2d", "1/3", "2/3", 0.7533]], "relaxed_in": "r²SCAN", "starting_structure": "a calculated one, made by putting other elements into a structure from the Materials Project or the Crystallography Open Database and relaxing it with the learned potential PET-OMat"}, "values": {"sites": {"Li": {"Vzz_1e21_V_per_m2": 0.03}, "Lu": {"Vzz_1e21_V_per_m2": 0.81, "asymmetry": 0.0, "isotope": "175Lu", "quadrupole_coupling_size_MHz": 68.1, "highest_NQR_line_MHz": 14.6}, "Cu": {"Vzz_1e21_V_per_m2": 2.65, "asymmetry": 0.0, "Vzz_axis": "along c", "isotope": "63Cu", "quadrupole_coupling_size_MHz": 14.1, "highest_NQR_line_MHz": 7.05}, "As": {"Vzz_1e21_V_per_m2": -0.75, "asymmetry": 0.0, "isotope": "75As", "quadrupole_coupling_size_MHz": 5.62, "highest_NQR_line_MHz": 2.81}}}, "ground_state": {"method": "r²SCAN", "program": "dft", "energy_above_hull_meV_per_atom": 28, "magnetic_order": "none"}, "notes_on_the_results": {"notes": ["By Löwdin's projections, Cu's d orbitals hold 9.78 electrons, and dxy + dx²−y² − (dxz + dyz)/2 − dz² is −0.04, with z along the axis of Vzz. These counts move charge from anions to cations, so they compare only between sites with like neighbours, and to about 0.03 electron. A positive imbalance makes Vzz more positive, but uneven p orbitals, which aren't counted, often outweigh it.", "At Li, Lu and As, a coarser mesh of k-points may change the gradient by up to a quarter, or by 0.04 × 10²¹ V/m² where it is small.", "At Li the asymmetry comes out as 0.00, and 7Li's coupling and highest NQR line as 0.032 and 0.016 MHz. Only Vzz is given as a value, and it shows only that the gradient is near zero, since in a metal so small a one may be mostly the k-mesh's noise."]}, "run_times": {"this_property": ["r²SCAN single point with electric field gradients (6 atoms, 5,200 k-points): 30 s on 16 vCPUs (Intel Xeon).", "r²SCAN single point with electric field gradients (6 atoms, 2,304 k-points): 29 s on 4 vCPUs (Intel Xeon).", "r²SCAN single point (6 atoms, 1,125 k-points): 42 s on 4 vCPUs (Intel Xeon).", "Together these used 13 vCPU-minutes."]}}